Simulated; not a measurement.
{"material": "amorphous Si₈₀Al₂₀ oxynitride with 71% N", "family": "silicate glasses and oxynitrides", "design": {"base": "Si", "second": "Al", "second_percent": 20, "third": null, "third_percent": 0, "fourth": null, "fourth_percent": 0, "nitrogen": 71}, "nominal_atomic_percent": {"Al": 8.33, "N": 41.44, "O": 16.93, "Si": 33.3}, "method": "The learned potential PET-MAD-S 1.6 cooled 6 melts of about 102 atoms (starting temperature 3700 to 4100 K) at 81 to 90 K/ps, with its pressure corrected to DFT's, to 45% of their starting temperature, and then to 300 K in a few ps. r²SCAN+rVV10 then relaxed each glass's atoms and volume at 0 K. Springs kept the hot anions from pairing. So fast a quench leaves more disorder than a real glass has, and the composition may really crystallise or unmix. VASP then calculated the cells in r²SCAN+rVV10 at one k-point, without spin. A cell counts as relaxed if no force is over 0.15 eV/Å. A learned potential proposes how the ions follow a strain or a field, and directions in which it slides are pinned. That can leave one cell's modulus a fifth too high. The moduli are Voigt's averages, an upper bound. Neighbours are counted within 1.32 times the cation's usual distance to its three nearest anions, and their means are over the cations. The mean bond length averages each kind of bond's median. The formation energy is from the elements' crystals and molecules, whose runs had their own cutoff and k-meshes, with no correction. The electrons' responses are plain r²SCAN's. The spectrum is of independent electrons on a finer mesh, with the empty bands raised by HSE06's shift. Tauc's line is fitted where α is 30,000 to 200,000 per cm, and no gap is given where it ends well below the cells' lowest transitions. The index is at 633 nm, from ε∞ in a finite field, with that spectrum's dispersion.", "check_against_measurements": {"summary": "Against measurements on dense films and bulk glasses of oxides and oxynitrides, this method's mean error, and its root-mean-square error in a change, were: density 1% low and 5% (45 cases); Young's modulus 18% low and 21% (29 cases); index 1% high and 3% (34 cases); dielectric constant κ 3% low and 37% (76 cases); Tauc gap 13% low and 23% (31 cases, and 1 with no value). Over amorphous materials of all sorts, they were 1% high and 2% for 50 bond lengths, and 1% high and 13% for 53 coordination numbers. No formation energy or thermal conductivity was compared.", "properties": {"density": {"bar": "met", "least_change_taken_as_resolved": "12%"}, "Young's modulus": {"bar": "missed, with an error in a change of 21% (23% among films), against a bar of 11% and 64% for predicting no change", "least_change_taken_as_resolved": "26%"}, "refractive index": {"bar": "missed, with an error in a change of 4.1% among films, against a bar of 3.5% and 19% for predicting no change", "least_change_taken_as_resolved": "7%"}, "dielectric constant κ": {"bar": "missed, with an error in a change of 37% (45% among films), against a bar of 15% and 90% for predicting no change", "least_change_taken_as_resolved": "45%"}, "Tauc gap": {"bar": "missed, with an error in a change of 23%, against a bar of 9% and 39% for predicting no change", "least_change_taken_as_resolved": "26%"}, "mean bond length": {"bar": "missed, with an error in a change of 2.7% among films, against a bar of 2% and 22% for predicting no change", "least_change_taken_as_resolved": "4%"}, "mean coordination number": {"bar": "missed, with an error in a change of 13% (15% among films), against a bar of 10% and 69% for predicting no change", "least_change_taken_as_resolved": "17%"}}}, "density_g_per_cm3": {"mean": 3.009, "standard_error": 0.031, "cells": 6}, "youngs_modulus_gpa": {"mean": 220.898, "standard_error": 5.627, "cells": 6}, "refractive_index": {"mean": 1.929, "standard_error": 0.014, "cells": 4}, "static_dielectric_constant": {"mean": 8.463, "standard_error": 0.4, "cells": 4}, "tauc_gap_ev": {"mean": 4.979, "standard_error": 0.067, "cells": 4}, "mean_coordination": {"mean": 4.055, "standard_error": 0.014, "cells": 6}, "mean_bond_length_angstrom": {"mean": 1.751, "standard_error": 0.004, "cells": 6}, "formation_energy_ev_per_atom": {"mean": -1.606, "standard_error": 0.01, "cells": 6}, "reuss_lower_bound_on_youngs_modulus_gpa": 215.127, "neighbours": {"Al": {"N": {"number": 3.176, "median_distance_angstrom": 1.906}, "O": {"number": 1.078, "median_distance_angstrom": 1.82}}, "N": {"Al": {"number": 0.64, "median_distance_angstrom": 1.906}, "Si": {"number": 2.514, "median_distance_angstrom": 1.736}}, "O": {"Al": {"number": 0.534, "median_distance_angstrom": 1.82}, "Si": {"number": 1.718, "median_distance_angstrom": 1.642}}, "Si": {"N": {"number": 3.133, "median_distance_angstrom": 1.736}, "O": {"number": 0.872, "median_distance_angstrom": 1.642}}}, "spectrum": {"note": "Near and below the gap it includes the defect states that so fast a quench leaves.", "photon_energy_ev": [4.0, 4.5, 5.0, 5.5, 6.0, 6.5, 7.0, 7.5, 8.0], "epsilon_2": [0.001, 0.01, 0.056, 0.18, 0.4, 0.777, 1.34, 1.914, 2.557]}, "notes_on_the_results": {"remarks": ["HSE06's highest filled and lowest empty levels at Γ, which may be a defect's, lie 4.52, 4.12, 4.52, 4.60 eV apart in the cells. It puts the six levels on each side of the gap 0.93 eV further apart, on average, than r²SCAN does.", "Tauc's line is fitted to the cells' mean r²SCAN spectrum of independent electrons, raised by that much, where α is 30,000 to 200,000 cm⁻¹. α first reaches 10,000 cm⁻¹ at 5.15 eV and 100,000 cm⁻¹ at 6.40 eV.", "The cells' own indices are 1.941, 1.919, 1.959, 1.895, and those cells' mean density is 3.027 g/cm³."]}, "run_times": ["melt and quench on the learned potential PET-MAD-S 1.6 (with VASP's single points, to correct its pressure), 5 runs (101 to 103 atoms): 7,047 to 7,834 s each on 4 vCPUs (AMD EPYC).", "r²SCAN+rVV10 relaxation in VASP, 6 runs (101 to 103 atoms): 173 to 440 s each on 16 vCPUs (AMD EPYC, Intel Xeon).", "r²SCAN response to a field in VASP, 4 runs (101 to 103 atoms): 384 to 820 s each on 16 vCPUs (AMD EPYC, Intel Xeon).", "r²SCAN+rVV10 force constants in VASP, 4 runs (101 to 103 atoms): 318 to 781 s each on 16 vCPUs (AMD EPYC, Intel Xeon).", "r²SCAN+rVV10 elastic constants in VASP, 6 runs (101 to 103 atoms): 555 to 889 s each on 16 vCPUs (AMD EPYC, Intel Xeon).", "HSE06 levels in VASP, 4 runs (101 to 103 atoms): 107 to 156 s each on 16 vCPUs (AMD EPYC).", "r²SCAN optical spectrum in VASP, 4 runs (101 to 103 atoms): 425 to 546 s each on 16 vCPUs (AMD EPYC).", "melt and quench on the learned potential PET-MAD-S 1.6 (101 atoms): 3,283 s on 4 vCPUs (Intel Xeon)."]}